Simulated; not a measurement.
{"formula": "Pr3Co3Ga", "space_group": "Cmcm", "property": "magnetic moments under pressure", "method": {"name": "r²SCAN, from cells of slightly less and more volume with the shape and atoms relaxed, at 0 K", "program": "our DFT code", "known_error": "In our tests of r²SCAN on three strongly magnetic metals, the net moment's fall with pressure was within 12% of the measured one in two of them, but three times too small in YFe₂, and in 29 crystals whose d ln m/d ln V was 1 or more, another meta-GGA found no magnetic order in half, and typically differed by a factor of two in the rest; none of those tests used our PAW files with 4f in the core."}, "notes": ["The remaining notes are on the crystal's structure and ground state.", "Pr is calculated as trivalent, with its 4f electrons held in the core, so their moment and levels are left out. Its PAW file is pslibrary's, regenerated with an added f projector that was set by agreement with VASP.", "r²SCAN puts the magnetic metals Cr, Fe and Co too low in energy beside many of their compounds, so one that has been made can seem unstable, most of all where that element is among its competing phases.", "r²SCAN can give a metal moments that are too large, or that the real one lacks, and can choose the wrong order."], "caution": "The crystal's structure or ground state is in some doubt; see the notes after the results.", "structure": {"cell": {"a": 4.327, "b": 10.853, "c": 12.731}, "sites": [["Pr", "4c", 0, -0.024, 0.25], ["Pr", "8f", 0, 0.2649, 0.1069], ["Co", "4c", 0, 0.6517, 0.25], ["Co", "8f", 0, 0.4382, 0.5847], ["Ga", "4a", 0, 0, 0]], "relaxed_in": "r²SCAN", "starting_structure": "a calculated one from the Materials Project"}, "values": {"log_moment_slope_with_log_volume": 1.42, "hydrostatic_bulk_modulus_GPa": 65.9}, "ground_state": {"method": "r²SCAN", "program": "our DFT code", "energy_above_hull_meV_per_atom": 79, "magnetic_order_without_4f_moments": "antiferromagnetic"}, "notes_on_the_results": {"notes": ["With 2% less and more volume (steps of 0.02 in ln V), and the shape and atoms relaxed, in the same magnetic order, the pressure changes by +1.38 and −1.26 GPa, which is a bulk modulus of 65.9 GPa. Each 1% of volume changes a by 0.24%, b by 0.46% and c by 0.30%.", "The integral of the spin density's size, which is 0.96 μB per atom, changes by −2.90% when squeezed and by +2.80% when stretched, so d ln m/d ln V is 1.42.", "The remaining notes are on the crystal's structure and ground state.", "The crystal's relaxation moved far from the starting structure."]}, "run_times": {"this_property": ["Our DFT code, r²SCAN relaxation in a fixed cell, 8 runs (28 atoms, 162 k-points, spin-polarised): from 79 s (2 steps) to 2.3 min (4 steps) on 16 vCPUs (AMD EPYC), summing to 14 min."]}}